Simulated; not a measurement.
{"formula": "Ba4Cu3SnO9", "space_group": "Pm-3n", "property": "lattice thermal conductivity", "of": {"temperature_K": 300}, "method": {"name": "the phonons' Boltzmann equation with three-phonon, four-phonon and isotope scattering but none by spins, and wave-like tunnelling between branches, on forces from r²SCAN", "program": "The DFT code, phono3py 4.13 and FourPhonon 1.3, with our own scripts for the force constants", "known_error": "In our test of r²SCAN near 300 K on 44 crystals that are bonded in three dimensions, it lay typically 13% above single crystals' measured values and 50% above polycrystals', and one in ten was off by a factor of 2. None of those was a metal or a magnet, or held hydrogen."}, "notes": ["The crystal is taken as perfectly ordered, and any mixing of its elements on one kind of site, as in a solid solution, would usually lower the conductivity, and greatly if their masses differ widely.", "The conductivity is a mean over directions, for the perfect lattice as it is at 0 K, whether or not that survives to this temperature.", "The force constants were fitted to the forces in 26 randomly displaced supercells, with Born charges found by perturbation theory with PBEsol+U, on the crystal as relaxed in that, with a U of 7 eV on Cu.", "The strongest bonds set the cubic forces' share, which says little of a loosely held atom.", "The carriers' medians are weighted by the heat that each mode carries, and that of the free path needn't be the product of the other two. These medians follow whichever modes still carry the heat, so more scattering can raise them.", "Branches are counted from the lowest at each wavevector.", "The phonons' mesh has 125 wavevectors, and a listed mode's share of the heat is that of all its equivalent wavevectors together. The modes nearest Γ also stand for the longer waves that the mesh misses, so their shares, and those of the lowest frequencies, depend on the mesh.", "Tunnelling between branches is in the conductivity, and is left out of the shares of the heat and of the medians.", "The heat capacity and the diffusivity too are the vibrations' alone.", "Wavevectors q are in the reciprocal axes of the conventional cell.", "The values leave out spin–orbit coupling.", "The remaining notes are on the crystal's structure and ground state.", "r²SCAN can choose the wrong magnetic order, or give one to a crystal that really has none."], "caution": "The crystal's structure or ground state is in some doubt; see the notes after the results.", "structure": {"cell": {"a": 7.978}, "sites": [["Ba", "8e", 0.25, 0.25, 0.25], ["Cu", "6b", 0, 0.5, 0.5], ["Sn", "2a", 0, 0, 0], ["O", "6c", 0.25, 0, 0.5], ["O", "12f", 0.2598, 0, 0]], "relaxed_in": "r²SCAN", "starting_structure": "a calculated one from the Materials Project"}, "values": {"conductivity_W_per_m_K": 3.6, "isotopically_pure_conductivity_W_per_m_K": 3.6, "conductivity_in_100_nm_grains_W_per_m_K": 2.7, "frequency_below_which_heat_is_carried_in_100_nm_grains_cm-1": {"50%": 68, "90%": 197}, "percent_of_heat_by_the_lowest_three_branches_in_100_nm_grains": 59, "lattice_thermal_diffusivity_mm2_per_s": 1.5, "isochoric_heat_capacity_MJ_per_m3_K": 2.38, "heat_carriers": {"median_free_path_nm": 26, "median_speed_km_per_s": 2.7, "median_lifetime_ps": 7.3, "percent_of_heat_capacity_that_carries_half_the_heat": 0.69}, "frequency_below_which_heat_is_carried_cm-1": {"50%": 58, "90%": 178}, "percent_of_heat_by_frequency_cm-1": {"0 to 25": 12, "25 to 50": 29, "50 to 75": 28, "75 to 100": 12, "100 to 125": 3, "125 to 150": 3, "150 to 175": 3, "175 to 200": 4, "200 to 225": 3, "over 225": 4}, "percent_of_heat_by_branch": {"1": 20, "2": 22, "3": 26, "4": 2, "5": 0, "6": 0, "7 to 102": 28}, "modes_that_carry_the_most_heat": [{"branch": 3, "at": "q = (1/5, 0, 0)", "equivalent_wavevectors": 6, "frequency_cm-1": 46, "speed_km_per_s": 5.2, "lifetime_ps": 20, "percent_of_heat": 13.2}, {"branch": 3, "at": "q = (1/5, 1/5, 0)", "equivalent_wavevectors": 12, "frequency_cm-1": 63, "speed_km_per_s": 4.8, "lifetime_ps": 9.2, "percent_of_heat": 8.6}, {"branch": 2, "at": "q = (1/5, 0, 0)", "equivalent_wavevectors": 6, "frequency_cm-1": 24, "speed_km_per_s": 2.8, "lifetime_ps": 33, "percent_of_heat": 6.1}, {"branch": 1, "at": "q = (1/5, 0, 0)", "equivalent_wavevectors": 6, "frequency_cm-1": 24, "speed_km_per_s": 2.8, "lifetime_ps": 33, "percent_of_heat": 6.1}, {"branch": 2, "at": "q = (1/5, 1/5, 0)", "equivalent_wavevectors": 12, "frequency_cm-1": 36, "speed_km_per_s": 2.9, "lifetime_ps": 14, "percent_of_heat": 4.7}, {"branch": 1, "at": "q = (1/5, 1/5, 0)", "equivalent_wavevectors": 12, "frequency_cm-1": 33, "speed_km_per_s": 2.7, "lifetime_ps": 15, "percent_of_heat": 4.3}, {"branch": 10, "at": "q = (2/5, 1/5, 0)", "equivalent_wavevectors": 24, "frequency_cm-1": 93, "speed_km_per_s": 3.4, "lifetime_ps": 5.1, "percent_of_heat": 3.8}, {"branch": 2, "at": "q = (2/5, 1/5, 0)", "equivalent_wavevectors": 24, "frequency_cm-1": 54, "speed_km_per_s": 2.6, "lifetime_ps": 7.0, "percent_of_heat": 2.9}], "heat_capacity_weighted_anharmonic_linewidth_percent_of_frequency": 2.6, "cubic_forces_at_classical_thermal_displacements_percent_of_harmonic": 18, "four_phonon_percent_of_heat_carrying_phonons_scattering": 5, "tunnelling_percent_of_conductivity": 14}, "ground_state": {"method": "r²SCAN", "program": "dft", "energy_above_hull_meV_per_atom": 35, "magnetic_order": "antiferromagnetic"}, "notes_on_the_results": {"notes": ["The forces are those of the antiferromagnetic state that was calculated, at 0 K. Its spins then have less symmetry than the crystal, so the fit averages the force constants over their domains, and misses the harmonic forces by 1.5%. Heat that the spins carry is left out, and so is their scattering of phonons. That scattering would lower the lattice's part, above all where the spins are disordered. In our test at 300 K, MnF₂, MnO and MnTe, and NiO and Fe₂O₃ with a U, came out at 0.7 to 1.4 times their measured conductivities, but Cr₂O₃ at 3.4 times.", "The conductivity would be 4% higher without four-phonon scattering, and unchanged in the relaxation-time approximation.", "Our own correction for the longest sound waves, which phono3py's mesh samples poorly, gives 16% of the conductivity.", "The grains' walls are taken to scatter every phonon. The conductivity in grains includes 0.49 W/(m K) of tunnelling, which was calculated again with the walls' scattering added to the modes' widths.", "Tunnelling isn't calculated again for the mean values without four-phonon scattering and with one isotope of each element, but is held at 0.49 W/(m K).", "By the fitted force constants, the lowest optical mode at Γ is 82 cm⁻¹, with 98% of its kinetic energy on Ba; and the lowest mode of the waves that double the cell, at X, is 53 cm⁻¹, moving the atoms mostly across the wavevector, with 64% of its kinetic energy on Ba, 14% on Cu and 14% on O. A mode can be low because its atoms are heavy, so these shares needn't show which atom is held most loosely.", "A separate calculation of its harmonic spectrum, by frozen waves, found no imaginary mode at its own wavevectors.", "The remaining notes are on the crystal's structure and ground state.", "Without a U, the gap in r²SCAN of a compound with moments on an open d shell can be several times too narrow."]}, "run_times": {"this_property": ["Drawing of randomly displaced supercells: 1 s on 4 vCPUs (AMD EPYC).", "r²SCAN single point, 30 runs (spin-polarised): from 2.0 min (102 atoms, 18 k-points) to 8.1 min (170 atoms, 18 k-points) on 16 vCPUs (AMD EPYC), summing to 2.2 h.", "PBEsol+U single point, 2 runs (34 atoms, 3×3×3 k-mesh, spin-polarised): 33 to 38 s each on 4 vCPUs (AMD EPYC).", "PBEsol+U single point, 2 runs (34 atoms, spin-polarised): 30 s (5×5×5 k-mesh) and 39 s (128 k-points) on 16 vCPUs (AMD EPYC).", "PBEsol+U search for the lowest filling of the orbitals (34 atoms, 8 k-points, spin-polarised, light settings): 71 s on 4 vCPUs (AMD EPYC).", "PBEsol+U relaxation (34 atoms, 36 k-points, spin-polarised, 5 steps): 28 s on 16 vCPUs (AMD EPYC).", "PBEsol+U single point with band energies, 2 runs (34 atoms, 5×5×5 k-mesh, spin-polarised): 47 s (bands at 26 k-points) and 65 s (bands at 84 k-points) on 16 vCPUs (AMD EPYC).", "PBEsol+U DFPT permittivity and Born charges with their ground state (34 atoms, 5×5×5 k-mesh, further k-points of its own for the field's response, spin-polarised): 8.0 min on 16 vCPUs (AMD EPYC).", "phono3py and FourPhonon, phonon Boltzmann transport with three-phonon scattering and randomly sampled four-phonon processes, after a fit of force constants to given forces (34 atoms, 125 three-phonon q-points): 1.8 min on 16 vCPUs (AMD EPYC).", "Together these used 39 vCPU-hours."]}}